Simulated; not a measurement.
{"formula": "Zr3Co2", "space_group": "C2/m", "property": "relaxed structure and formation energy", "method": {"name": "r²SCAN", "program": "dft", "known_error": "On magnetic metals in our tests, it missed measured formation enthalpies by 0.08 eV per atom and volumes by 2% on average. Its competing phases and elements may have used one too. Put on one zero, their energies agreed within 0.13 meV per atom in nine of ten, but about one magnetic run in fifty ended in another state."}, "notes": ["A learned potential took the relaxation's first steps, and DFT finished it. No distortion of lower symmetry was looked for, except any that an order of spins or orbitals brings, so the crystal may be unstable against one.", "The hull is built from a list of measured and predicted phases of these elements, in the same method. Most of those were relaxed by a learned potential and then loosely by DFT, which in a few left the potential's cell as it was.", "In our tests the cohesive energies of 22 transition metals missed by 0.4 eV per atom on average, and a compound carries its elements' errors in proportion.", "The states at the Fermi level are averaged over about 0.1 eV.", "A label such as Zr1 counts that element's sites, in the structure's order.", "The formation energy is relative to ω-Zr (lower in r²SCAN than its usual form) and ferromagnetic fcc Co (lower in r²SCAN than its usual form).", "Our list of phases has no other structure of this formula, so none was compared.", "r²SCAN puts the magnetic metals Cr, Fe and Co too low in energy beside many of their compounds, so one that has been made can seem unstable, most of all where that element is among its competing phases. In our tests, the formation energies of CoSb, Co₂P, Zr₂Co, HfCo₂, FeGe, FeSi and Cr₃Si lay about 0.1 to 0.2 eV per atom above measured ones, but those of Pt's alloys with Cr or Fe (CrPt₃, FePt, FePt₃ and Fe₃Pt) lay about as far below.", "r²SCAN can give a metal moments that are too large, or that the real one lacks, and can choose the wrong order."], "caution": "Some of these results are doubtful; see the notes after them.", "structure": {"cell": {"a": 12.945, "b": 3.217, "c": 9.011, "beta": 106.92}, "sites": [["Zr", "4i", 0.0953, 0, 0.1689], ["Zr", "4i", 0.3526, 0, 0.1209], ["Zr", "4i", 0.3662, 0, 0.4973], ["Co", "4i", 0.029, 0, 0.6573], ["Co", "4i", 0.247, 0, 0.7329]], "relaxed_in": "r²SCAN", "before_relaxation": {"source": "a calculated one, made by putting other elements into a structure from the Materials Project or the Crystallography Open Database and relaxing it with the learned potential PET-OMat", "space_group": "C2/m", "cell": {"a": 12.715, "b": 3.284, "c": 8.919, "beta": 106.99}, "sites": [["Zr", "4i", 0.0936, 0, 0.167], ["Zr", "4i", 0.3509, 0, 0.1185], ["Zr", "4i", 0.3678, 0, 0.4994], ["Co", "4i", 0.0316, 0, 0.6544], ["Co", "4i", 0.2491, 0, 0.7309]]}}, "values": {"formation_energy_eV_per_atom": -0.191, "energy_above_hull_meV_per_atom": 63, "cohesive_energy_eV_per_atom": 5.5, "band_gap_eV": 0.0, "states_at_fermi_level_per_eV_per_atom": 0.73, "unenhanced_sommerfeld_coefficient_mJ_per_K2_per_mol_of_atoms": 1.72, "density_g_per_cm3": 7.24, "volume_Å3_per_atom": 17.95, "magnetic_order": "ferrimagnetic", "kind_of_order_is_decided_in_this_method": false, "net_moment_μB_per_formula_unit": 0.46, "dimensions_of_bonding": 3, "is_polar": false, "nearest_neighbours_Å": {"Zr–Co": 2.55}, "neighbours": {"Zr1": "3 Co at 2.55 Å and 10 Zr at 3.22 to 3.48 Å", "Zr2": "5 Co (2 at 2.64, 2 at 2.67 and 1 at 3.36 Å) and 10 Zr at 3.22 to 3.48 Å", "Zr3": "7 Co at 2.70 to 2.97 Å and 8 Zr at 3.22 to 3.45 Å", "Co1": "7 Zr at 2.55 to 2.73 Å and 2 Co at 2.70 and 2.71 Å", "Co2": "8 Zr (7 at 2.55 to 2.97 and 1 at 3.36 Å) and 1 Co at 2.70 Å [2 more Co at 3.22 Å]"}, "lowest_mixture_of_other_formulas": [{"formula": "ZrCo", "space_group": "Pm-3m", "share_of_atoms": 0.8, "formation_energy_eV_per_atom": -0.318, "structure_is_from": "the Materials Project"}, {"formula": "Zr", "share_of_atoms": 0.2}], "energy_above_that_mixture_meV_per_atom": 63}, "notes_on_the_results": {"notes": ["The magnetic order is undecided, since the lowest states are too close to rank with confidence."]}, "run_times": {"relaxation_and_ground_state": ["The learned potential PET-OMat, first guess at the structure, which DFT may not use (10 atoms): 8 s on 4 vCPUs (Intel Xeon).", "r²SCAN single point (10 atoms, 60 k-points, spin-polarised): 4.2 min on 4 vCPUs (AMD EPYC).", "r²SCAN single point, 6 runs (20 atoms, 144 k-points, spin-polarised, light settings): 1.8 to 3.4 min each on 16 vCPUs (AMD EPYC), summing to 16 min.", "r²SCAN relaxation, 4 runs (spin-polarised): from 58 s (10 atoms, 240 k-points, 8 steps) to 2.0 min (20 atoms, 320 k-points, 5 steps) on 16 vCPUs (AMD EPYC), summing to 5.8 min.", "r²SCAN single point (10 atoms, 288 k-points, light settings): 21 s on 4 vCPUs (AMD EPYC).", "r²SCAN single point, 25 runs (spin-polarised): from 17 s (10 atoms, 288 k-points, light settings) to 56 s (20 atoms, 320 k-points) on 16 vCPUs (AMD EPYC), summing to 13 min.", "r²SCAN relaxation (20 atoms, 120 k-points, spin-polarised, 9 steps): 21 min on 16 vCPUs (AMD EPYC).", "r²SCAN single point with band energies (10 atoms, 640 k-points, bands at 314 k-points, spin-polarised): 55 s on 16 vCPUs (AMD EPYC).", "Together these used 16 vCPU-hours."]}}